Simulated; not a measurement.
{"formula": "CaGe2O5", "space_group": "C2/c", "property": "relaxed structure and formation energy", "method": {"name": "r²SCAN", "program": "dft", "known_error": "On oxides and halides in our tests, it missed measured formation enthalpies by 0.07 eV per atom and volumes by 1% on average. Its competing phases and elements may have used one too. Put on one zero, their energies agreed within 0.13 meV per atom in nine of ten, but about one magnetic run in fifty ended in another state."}, "notes": ["A learned potential took the relaxation's first steps, and DFT finished it. No distortion of lower symmetry was looked for, except any that an order of spins or orbitals brings, so the crystal may be unstable against one.", "The hull is built from a list of measured and predicted phases of these elements, in the same method. Most of those were relaxed by a learned potential and then loosely by DFT, which in a few left the potential's cell as it was.", "A label such as Ge1 counts that element's sites, in the structure's order.", "The formation energy is relative to fcc Ca, diamond Ge and O₂ molecules.", "The gap in r²SCAN is typically 20 to 30% too narrow, by our tests."], "structure": {"cell": {"a": 6.558, "b": 8.786, "c": 6.887, "beta": 113.21}, "sites": [["Ca", "4e", 0, 0.3291, 0.25], ["Ge", "4a", 0, 0, 0], ["Ge", "4e", 0, 0.685, 0.25], ["O", "4e", 0, 0.0689, 0.25], ["O", "8f", 0.1055, 0.202, 0.6017], ["O", "8f", 0.1934, 0.44, 0.9267]], "relaxed_in": "r²SCAN", "before_relaxation": {"source": "a calculated one from the Materials Project", "space_group": "C2/c", "cell": {"a": 6.563, "b": 8.806, "c": 6.896, "beta": 113.19}, "sites": [["Ca", "4e", 0, 0.329, 0.25], ["Ge", "4a", 0, 0, 0], ["Ge", "4e", 0, 0.6849, 0.25], ["O", "4e", 0, 0.0687, 0.25], ["O", "8f", 0.1051, 0.202, 0.6012], ["O", "8f", 0.1934, 0.4402, 0.9266]]}}, "values": {"formation_energy_eV_per_atom": -2.283, "energy_above_hull_meV_per_atom": 0, "cohesive_energy_eV_per_atom": 5.29, "band_gap_eV": 3.47, "gap_is_direct": false, "least_direct_gap_eV": 3.49, "density_g_per_cm3": 4.83, "volume_Å3_per_atom": 11.4, "magnetic_order": "none", "dimensions_of_bonding": 3, "is_polar": false, "nearest_neighbours_Å": {"Ge–O": 1.75, "Ca–O": 2.29}, "neighbours": {"Ca": "9 O (7 at 2.29 to 2.50 and 2 at 3.12 Å) and 1 Ge at 3.13 Å [2 more O at 3.61 Å]", "Ge1": "6 O (2 at 1.82, 2 at 1.93 and 2 at 1.94 Å) [GeO₆ octahedron, angles 85 to 95°]", "Ge2": "4 O at 1.75 Å [GeO₄ tetrahedron, angles 103 to 115°]", "O1": "2 Ge at 1.82 Å (141° apart) and 1 Ca at 2.29 Å", "O2": "2 Ge at 1.75 and 1.93 Å (124° apart) and 2 Ca at 2.39 and 2.50 Å", "O3": "2 Ge at 1.75 and 1.94 Å (138° apart) and 2 Ca at 2.45 and 3.12 Å"}, "shortest_distances_of_other_pairs_Å": {"Ge–Ge": 3.26, "Ca–Ca": 3.95}, "lowest_mixture_of_other_formulas": [{"formula": "Ca2Ge7O16", "space_group": "P-4b2", "share_of_atoms": 0.625, "formation_energy_eV_per_atom": -2.115, "structure_is_from": "the Materials Project"}, {"formula": "CaGeO3", "space_group": "I4_1/a", "share_of_atoms": 0.375, "formation_energy_eV_per_atom": -2.536, "structure_is_from": "the Materials Project"}], "energy_above_that_mixture_meV_per_atom": -10}, "measured": ["Measured at an unlisted temperature, in space group P-1: a = 5.431 Å, b = 5.527 Å, c = 6.875 Å, α = 104.85°, β = 102.11° and γ = 106.85° (Aust et al., Zeitschrift für Kristallographie 144, 82, 1976; COD 8103645). The relaxed volume is 0.4% larger. The relaxed crystal is more symmetric than the measured one: its cell's shape differs by strains of up to 1.7%, and its atoms are displaced by up to 0.15 Å.", "Measured on CaGe2O5 (phase not stated): density 4.86 g/cm³.", "Measured on CaGe2O5 (P1): volume 11.28 Å³/atom (diffraction)."], "notes_on_the_results": {"notes": ["Through its 9 O, Ca shares edges with 4 Ca and 7 Ge, and corners with 4 Ge. Through its 6 O, Ge1 shares edges with 4 Ca, and corners with 2 Ca and 6 Ge (Ge–O–Ge 124 to 141°). Through its 4 O, Ge2 shares edges with 3 Ca, and corners with 2 Ca and 4 Ge (Ge–O–Ge 124 to 138°).", "Another structure of this formula, one from the Materials Project in space group Pbam, lies 2 meV per atom below the crystal, which counts as a tie, and its volume is about 5% smaller.", "Another structure of this formula, a measured one (COD 8103645) in space group P-1, is level with the crystal, and has nearly the same volume.", "The relaxed crystal is itself among the listed phases, one from the Materials Project, and the Materials Project or the COD lists a sample in its space group.", "No moments survive from a start with parallel spins.", "The band gap is indirect, from a point near k = (0.33, 0.04, −0.2) to Γ. The least direct gap lies at Γ. Here k is in the reciprocal axes of the conventional cell."]}, "run_times": {"relaxation_and_ground_state": ["r²SCAN single point (16 atoms, 48 k-points, spin-polarised): 10 s on 4 vCPUs (AMD EPYC).", "r²SCAN single point (16 atoms, 245 k-points): 7 s on 16 vCPUs (AMD EPYC).", "r²SCAN relaxation (16 atoms, 48 k-points, 4 steps): 5 s on 16 vCPUs (AMD EPYC).", "r²SCAN single point with band energies (16 atoms, 48 k-points, bands at 108 k-points): 10 s on 16 vCPUs (AMD EPYC).", "r²SCAN single point with band energies, 2 runs (16 atoms, 48 k-points): 9 s (bands at 15 k-points) and 10 s (bands at 21 k-points) on 4 vCPUs (AMD EPYC).", "Together these used 7.8 vCPU-minutes."]}}